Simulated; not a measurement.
{"fragment": "NH", "formula": "HN", "face": "IrAl(110)", "about": "Part of a network of reactions for the thermal atomic layer deposition of IrAl on itself. The slab was cut from the crystal at rev-vdW-DF2's lattice (a = 3.006 Å), and is 6.5 Å thick, with its lowest 50% of atoms held and Al and Ir outermost. In rev-vdW-DF2 it had the lowest surface energy, by only 1 to 3%, of 8 endings of 5 low-index faces that aren't polar, each in its smallest cell, at chemical potentials midway between those of the film's equilibria with its two neighbouring solids. In rev-vdW-DF2's tests of this slab with Cl, CO and an adatom, a finer k-mesh than the energies' moved an energy of adsorption by up to 0.04 eV (2.2%), a wider cell (where the site was the same) by 0.02 eV (1.0%), and more held layers by 0.08 eV (4.1%), where the percentages are of those energies' mean size.", "method": "Plane-wave PAW DFT. rev-vdW-DF2 made the structures and vibrations, from starts that learned potentials proposed, and r²SCAN+rVV10, optB88-vdW and RPBE are single points on those structures. optB88-vdW is close kin to rev-vdW-DF2, so their agreement shows little, and RPBE has no dispersion, so it binds large fragments too weakly. A star marks what is adsorbed. Each fragment is alone in its cell on a clean face, where a film that grows is crowded and rough. Energies are electronic, with no zero-point energy unless they say so. The slab is Al32Ir32, with its lowest 32 atoms held, in a cell of 1.02 nm² by 22.5 Å, with a dipole correction. Its k-mesh is 2×2 shifted for structures and 3×3 for energies, which are extrapolated from a Gaussian smearing of 0.2 eV. Each energy had a search for lower electronic states. rev-vdW-DF2's also tested for a magnet, and the other methods have spin only where it found one. Free molecules and solids were relaxed in rev-vdW-DF2 too, in cells and meshes of their own, and each method has one cutoff for them and the slab. Atoms count as bonded within 1.22 times the sum of their covalent radii plus 0.1 Å, and hollows of different stacking aren't told apart. Wavenumbers are with the slab held still, so by the reduced mass the stretch of a bond to one of its atoms is too low, by up to about half where that atom is much the lighter.", "search": "The learned potential PET-MAD relaxed 32 starts, which were made by docking it at random sites. It then tried 16 changes to the lowest. Another learned potential relaxed 48 more starts. DFT relaxed 2 of the proposed structures.", "known_errors": ["Against 9 binding energies of H, O and small molecules on Ru, Rh and Ir, derived from measurements, the mean absolute error was 0.33 eV (29% of the mean size) in rev-vdW-DF2, 0.49 (43%) in r²SCAN+rVV10, 0.33 (29%) in optB88-vdW and 0.29 (25%) in RPBE. In rev-vdW-DF2, all of them were too strong. RPBE's error is mostly that of NH₃ and two alkanes, which it binds too weakly or not at all. In rev-vdW-DF2, 7 differences between them of over 0.2 eV (0.61 on average) were 25% off, and 100% had the right sign. So rev-vdW-DF2 missed our pass mark (0.2 eV and 25%, with differences under 50% off and 85% right in sign). Trends between faces are barely tested. No measured case had a halogen, a precursor or a large ligand, or was on Mo or a compound.", "A random 75 early fragments were searched again, about three times as hard and from another seed. In rev-vdW-DF2 that found a state over 0.1 eV lower (3% of a mean formation energy) in 6 of them, by at most 0.8 eV. The larger ones among them had had about 50 to 65 starts on PET-MAD, where later ones have 112."], "formation_energy_eV": {"reaction": "NH3(g) → NH* + H2(g)", "rev-vdW-DF2": -0.12, "r²SCAN+rVV10": -0.13, "optB88-vdW": -0.2, "RPBE": 0.4, "range": "0.60 eV, 282% of their mean size (0.08 eV without RPBE)", "signs": "differ, but only by RPBE's"}, "in_rev-vdW-DF2": {"bonded": "N to 2 Al and 1 Ir", "bonds_to_the_slab_Å": {"N1–Al(s)": [1.91, 1.91], "N1–Ir(s)": [2.21]}, "own_bonds_Å": {"N1–H2": 1.02}, "bader_charge_e": -1.26, "bader_charges_e": {"N1": -1.63, "H2": 0.37}, "work_function_eV": {"clean": 5.22, "with_it": 4.89}, "d_band_centre_of_the_bonded_atoms_when_clean_eV": -1.69, "largest_move_of_a_slab_atom_Å": 0.13, "wavenumbers_cm-1": "250 479 489 763 824 3390", "poses_and_their_eV_above_it_on_the_structures_mesh": [["N to 2 Al and 1 Ir", 0.0], ["N to 1 Al and 2 Ir", 0.13]], "structure_Å": "N1 0.00 0.00 1.05; H2 0.15 -0.10 2.05; Al(s) 0.53 1.52 0.02; Al(s) -1.26 -1.01 0.02; Ir(s) 1.46 -1.03 -0.25"}, "run_times": ["a search for a fragment's poses with the learned potential PET-MAD (66 atoms): 52 s on 16 vCPUs (AMD EPYC).", "relaxations with a learned potential, and not DFT (66 atoms): 4 s on one shared H100.", "rev-vdW-DF2 relaxation of a slab, 3 runs (64 to 66 atoms): 18 to 110 s each on 16 vCPUs (AMD EPYC, Intel Xeon).", "rev-vdW-DF2 single point on a slab, with a search for lower electronic states, 3 runs (64 to 66 atoms): 18 to 173 s each on 16 vCPUs (AMD EPYC).", "r²SCAN+rVV10 single point on a slab, with a search for lower electronic states, 2 runs (64 to 66 atoms): 67 to 109 s each on 16 vCPUs (AMD EPYC).", "optB88-vdW single point on a slab, with a search for lower electronic states, 2 runs (64 to 66 atoms): 24 to 25 s each on 16 vCPUs (AMD EPYC).", "RPBE single point on a slab, with a search for lower electronic states, 2 runs (64 to 66 atoms): 18 to 30 s each on 16 vCPUs (AMD EPYC).", "rev-vdW-DF2 force constants of an adsorbate by finite differences in the DFT code (66 atoms): 301 s on 16 vCPUs (Intel Xeon)."]}